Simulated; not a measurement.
{"step": "Mo((CH3)3CN)2(N(CH3)2)2* → Mo((CH3)3CN)2(N(CH3)2)* + N(CH3)2*", "face": "hexagonal MoSi₂(10-11)", "about": "Part of a network of reactions for the thermal atomic layer deposition of MoSi2 on itself. The slab was cut from the crystal at rev-vdW-DF2's lattice (a = 4.612, c = 6.600 Å), and is 6.8 Å thick, with its lowest 45% of atoms held and Si outermost. In rev-vdW-DF2 it had the lowest surface energy, by only 0.7%, of 24 endings of 6 low-index faces that aren't polar, each in its smallest cell, at chemical potentials midway between those of the film's equilibria with its two neighbouring solids. In rev-vdW-DF2's tests of this slab with Cl, CO and an adatom, a finer k-mesh than the energies' moved an energy of adsorption by up to 0.02 eV (1.5%), a wider cell (where the site was the same) by 0.02 eV (1.3%), and more held layers by 0.03 eV (2.0%), where the percentages are of those energies' mean size. The solid MoSi2 of a cycle's reactions is the usual form, against which this one's static energy is +0.028 eV an atom in rev-vdW-DF2. The film is taken to be this form of the crystal, though it may grow in another, or be amorphous.", "method": "Plane-wave PAW DFT in our DFT code. rev-vdW-DF2 made the structures and vibrations, from starts that learned potentials proposed, and r²SCAN+rVV10, optB88-vdW and RPBE are single points on those structures. optB88-vdW is close kin to rev-vdW-DF2, so their agreement shows little, and RPBE has no dispersion, so it binds large fragments too weakly. A star marks what is adsorbed. Each fragment is alone in its cell on a clean face, where a film that grows is crowded and rough. Energies are electronic, with no zero-point energy unless they say so. The slab is Mo30Si70, with its lowest 45 atoms held, in a cell of 1.78 nm² by 25 Å, with a dipole correction. Its k-mesh is 2×2 shifted for structures and 2×2 shifted for energies, which are extrapolated from a Gaussian smearing of 0.2 eV. Each energy had a search for lower electronic states. rev-vdW-DF2's also tested for a magnet, and the other methods have spin only where it found one. Wavenumbers are with the slab held still, so by the reduced mass the stretch of a bond to one of its atoms is too low, by up to about half where that atom is much the lighter. Reactants and products are each at their lowest found, and apart, from runs that aren't among those timed here. For a metal complex that any cycle doses, a whole silane, H2, O2, O3 and N2O, that is only among the forms in which it lands from the gas. Free molecules and solids were relaxed in rev-vdW-DF2 too, in cells and meshes of their own, and each method has one cutoff for them and the slab. Atoms count as bonded within 1.22 times the sum of their covalent radii plus 0.1 Å, and hollows of different stacking aren't told apart.", "search": "The learned potential PET-MAD began 18 scans and 40 guesses with the bonds half made, and refined the lowest, which it also tried at 24 other places. Another learned potential climbed from 32 copies of the lowest tops. DFT tried 2 of the lowest paths, and a lower one may exist. Moves between sites and conformers are taken to be faster than the step. One calculator jumped between all these structures, which is the likely cause of any warning on its trajectory's energy.", "known_errors": ["Against 15 barriers of small molecules on Ru, Rh, Ir and NiAl, derived from measurements (three are those of functionals that match molecular beams, one of them RPBE), the mean absolute error was 0.41 eV (46% of the mean size) in rev-vdW-DF2, 0.50 (55%) in r²SCAN+rVV10, 0.35 (39%) in optB88-vdW and 0.16 (18%) in RPBE. On average rev-vdW-DF2 put the 7 from the gas 0.56 eV (77%) too low, the 5 splittings on the surface 0.29 eV (31%) too low and the 3 recombinations 0.28 eV (22%) too high. In rev-vdW-DF2, 29 differences between them of over 0.2 eV (0.87 on average) were 58% off, and 86% had the right sign. So rev-vdW-DF2 missed our pass mark (0.2 eV and 25%, with differences under 50% off and 85% right in sign). RPBE met it. Trends between faces are barely tested. No measured case had a halogen, a precursor or a large ligand, or was on Mo or a silicide.", "In all 26 whole reactions that were checked against tabulated enthalpies (of metal halides, carbonyls and RuO₄), all four methods put the way from the gaseous precursor to the film too far uphill, by a mean 1.6 to 1.9 eV a molecule (47% to 57% of the mean size). Their spread doesn't show this error, and how it's shared among the steps is unknown.", "A random 162 steps were searched again on PET-MAD alone, about three times as hard and from another seed. In rev-vdW-DF2 its top was over 0.1 eV lower (about 14% of a typical barrier) in 24, and that much higher in 11. Only 10 of the lower ones were converged saddles that lead to the products, and those were at most 0.5 eV lower.", "As a test of the program alone, VASP made r²SCAN+rVV10 single points on the same structures for 1099 steps of smaller fragments without spin. Its barriers differed from our DFT code's by a mean 0.004 eV (0.6% of their mean size), and by at most 0.03."], "outcome": "The top is a saddle that was converged on DFT's forces, with a negative curvature along its mode. DFT relaxations from its two sides gave the structures before and after it. Those could stop at 0.05 eV/Å, so either may be a shelf and no true minimum.", "top_above_the_reactants_eV": {"rev-vdW-DF2": 0.09, "r²SCAN+rVV10": 0.1, "optB88-vdW": 0.08, "RPBE": 0.0, "range": "0.10 eV, of values near zero (0.02 eV without RPBE)"}, "top_above_the_free_molecule_eV": {"rev-vdW-DF2": -2.25, "r²SCAN+rVV10": -2.71, "optB88-vdW": -2.33, "RPBE": 0.9, "range": "3.61 eV, 176% of their mean size (0.46 eV without RPBE)", "signs": "differ, but only by RPBE's"}, "reaction_energy_eV": {"rev-vdW-DF2": -1.7, "r²SCAN+rVV10": -1.88, "optB88-vdW": -1.6, "RPBE": -1.97, "range": "0.37 eV, 21% of their mean size (0.28 eV without RPBE)", "signs": "agree"}, "rates": {"about": "By transition-state theory, at kT/h over the highest in free energy of the top and the two sides, with no tunnelling, diffusion or count of equivalent paths. Where two fragments meet, a constant is per site, and is to be multiplied by both coverages. The adsorbate's atoms vibrate harmonically on a rigid slab, with imaginary modes and those under 50 cm⁻¹ raised to that, which understates the entropy of what is loosely bound.", "°C": [200, 300, 400], "forward": {"rev-vdW-DF2_zero_point_change_to_the_top_eV": -0.03, "rev-vdW-DF2_prefactor_over_the_top_at_300_°C_per_s": "8.9e+12", "log10_rate_constant_per_s": {"rev-vdW-DF2": [12.2, 12.4, 12.5], "r²SCAN+rVV10": [12.2, 12.4, 12.5], "optB88-vdW": [12.4, 12.5, 12.6], "RPBE": [13.0, 13.1, 13.1], "range": [0.8, 0.7, 0.6], "range_without_RPBE": [0.2, 0.1, 0.1]}}, "backward": {"rev-vdW-DF2_zero_point_change_to_the_top_eV": 0.02, "rev-vdW-DF2_prefactor_over_the_top_at_300_°C_per_s": "2.7e+12", "log10_rate_constant_per_s": {"rev-vdW-DF2": [-6.9, -3.5, -1.2], "r²SCAN+rVV10": [-8.8, -5.1, -2.5], "optB88-vdW": [-5.6, -2.5, -0.2], "RPBE": [-8.9, -5.2, -2.5], "range": [3.3, 2.7, 2.3], "range_without_RPBE": [3.2, 2.6, 2.3]}}, "from_the_gas": {"about": "Of an ideal gas that is trapped at every collision, and then either leaves or takes this step, on 15 sites a nm².", "collisions_per_site_and_s_at_10_Pa": [4500.0, 4100.0, 3700.0], "log10_chance_per_collision": {"rev-vdW-DF2": [0.0, 0.0, 0.0], "r²SCAN+rVV10": [0.0, 0.0, 0.0], "optB88-vdW": [0.0, 0.0, 0.0], "RPBE": [-22.2, -20.1, -18.6], "range": [22.2, 20.1, 18.6], "range_without_RPBE": [0.0, 0.0, 0.0]}}}, "in_rev-vdW-DF2": {"apart": {"Mo((CH3)3CN)2(N(CH3)2)2*": "Mo to 1 Mo and 4 Si; N to 1 Si (×3)", "Mo((CH3)3CN)2(N(CH3)2)*": "Mo to 1 Mo and 4 Si; N to 1 Si (×2)", "N(CH3)2*": "N to 2 Si"}, "along_the_path": {"before": {"eV_against_the_top_on_the_structures_mesh": -0.09, "parting_Mo1–N43_Å": 2.41, "bonded": "Mo to 1 Mo and 4 Si; N to 1 Si (×3)"}, "top": {"eV_against_the_top_on_the_structures_mesh": 0.0, "parting_Mo1–N43_Å": 2.84, "bonded": "Mo to 1 Mo and 3 Si; N to 1 Si (×3)"}, "after": {"eV_against_the_top_on_the_structures_mesh": -0.43, "parting_Mo1–N43_Å": 3.97, "bonded": "Mo to 1 Mo and 3 Si; N to 1 Si (×3)"}}, "at_the_top": {"bonds_to_the_slab_Å": {"Mo1–Si(s)": [2.74, 2.85, 3.11], "Mo1–Mo(s)": [3.14], "N29–Si(s)": [1.75], "N34–Si(s)": [1.86], "N43–Si(s)": [1.79]}, "own_bonds_Å": {"C2–C6": 1.54, "C6–C7": 1.54, "C6–C11": 1.54, "Mo1–N15": 1.75, "C6–N15": 1.46, "C16–C20": 1.55, "C20–C21": 1.53, "C20–C25": 1.54, "Mo1–N29": 2.13, "C20–N29": 1.51, "Mo1–N34": 2.29, "C30–N34": 1.49, "N34–C35": 1.48, "C39–N43": 1.47, "N43–C44": 1.47}, "bader_charge_e": -1.58, "bader_charges_e": {"Mo1": 1.49, "C2": 0.03, "C6": 0.37, "C7": 0.02, "C11": 0.04, "N15": -0.97, "C16": 0.01, "C20": 0.33, "C21": 0.02, "C25": 0.01, "N29": -1.51, "C30": 0.28, "N34": -1.33, "C35": 0.28, "C39": 0.31, "N43": -1.37, "C44": 0.31}, "work_function_eV": {"clean": 5.08, "with_it": 3.75}, "d_band_centre_of_the_bonded_atoms_when_clean_eV": -0.1, "largest_move_of_a_slab_atom_Å": 0.63, "wavenumbers_cm-1": "58i 29 56 60 62 73 79 108 114 130 135 143 158 166 181 187 197 199 208 226 234 241 254 258 261 276 284 293 301 308 314 317 327 345 365 371 383 395 404 430 465 477 486 502 511 532 544 561 620 765 785 880 886 890 893 897 901 903 918 929 998 1003 1004 1007 1008 1020 1064 1078 1097 1107 1107 1116 1137 1145 1164 1176 1177 1185 1202 1208 1211 1335 1336 1338 1341 1368 1369 1379 1382 1401 1406 1409 1410 1417 1418 1421 1424 1425 1427 1431 1431 1434 1438 1440 1446 1449 1451 1456 1457 1465 1474 2854 2887 2904 2914 2939 2940 2943 2946 2951 2956 2957 2983 2990 2992 2999 3003 3004 3005 3015 3023 3029 3041 3044 3050 3054 3057 3059 3066 3071 3103", "structure_Å": "Mo1 0.00 0.00 1.50; C2 0.88 1.71 5.03; H3 1.90 1.50 4.70; H4 0.92 2.50 5.79; H5 0.47 0.80 5.49; C6 -0.02 2.16 3.87; C7 0.44 3.51 3.26; H8 -0.18 3.76 2.39; H9 1.49 3.49 2.96; H10 0.32 4.30 4.01; C11 -1.43 2.38 4.44; H12 -1.83 1.46 4.89; H13 -2.13 2.76 3.68; H14 -1.36 3.14 5.24; N15 -0.01 1.12 2.85; C16 -0.31 -4.08 2.92; H17 -0.02 -4.78 3.72; H18 -0.35 -4.66 1.99; H19 -1.32 -3.72 3.15; C20 0.75 -2.96 2.84; C21 0.70 -2.12 4.12; H22 1.48 -1.35 4.12; H23 0.83 -2.76 5.00; H24 -0.27 -1.60 4.21; C25 2.10 -3.70 2.74; H26 2.11 -4.35 1.86; H27 2.95 -3.02 2.68; H28 2.24 -4.34 3.63; N29 0.55 -2.06 1.65; C30 -3.06 0.48 2.44; H31 -2.88 1.51 2.12; H32 -2.80 0.36 3.50; H33 -4.13 0.24 2.31; N34 -2.24 -0.46 1.63; C35 -2.56 -1.82 2.13; H36 -3.65 -2.00 2.07; H37 -2.06 -2.57 1.52; H38 -2.25 -1.89 3.18; C39 3.06 1.60 2.11; H40 2.37 2.26 1.57; H41 4.10 1.91 1.84; H42 2.94 1.73 3.19; N43 2.82 0.20 1.75; C44 3.76 -0.64 2.50; H45 4.77 -0.18 2.48; H46 3.44 -0.75 3.55; H47 3.86 -1.63 2.03; Mo(s) 1.00 1.23 -1.21; Si(s) -0.43 -0.87 -1.18; Si(s) 0.77 -2.63 0.02; Si(s) -1.15 1.99 0.01; Si(s) -2.77 -0.24 -0.14; Si(s) 2.82 -0.08 -0.02"}}, "notes": ["Whatever has over nine atoms other than H is in a wider cell than the rest. Each energy is taken against its own cell's clean slab.", "In RPBE the reactant lies above the free molecule at this structure, so that method's rates here mean little."], "run_times": ["a search for a fragment's poses with the learned potential PET-MAD (147 atoms): 3,302 s on 16 vCPUs (AMD EPYC).", "a search for a step's saddles with the learned potential PET-MAD (147 atoms): 1,886 s on 16 vCPUs (Intel Xeon).", "rev-vdW-DF2 search for a saddle and its ends in our DFT code, with the learned potential PET-MAD choosing the steps (147 atoms): 1,365 s on 16 vCPUs (Intel Xeon).", "rev-vdW-DF2 relaxation of a slab in our DFT code (100 atoms): 159 s on 16 vCPUs (Intel Xeon).", "rev-vdW-DF2 single point on a slab in our DFT code, with a search for lower electronic states, 3 runs (100 to 147 atoms): 22 to 592 s each on 16 vCPUs (AMD EPYC, Intel Xeon).", "r²SCAN+rVV10 single point on a slab in our DFT code, with a search for lower electronic states, 2 runs (100 to 147 atoms): 117 to 399 s each on 16 vCPUs (AMD EPYC, Intel Xeon).", "optB88-vdW single point on a slab in our DFT code, with a search for lower electronic states, 2 runs (100 to 147 atoms): 34 to 61 s each on 16 vCPUs (AMD EPYC).", "RPBE single point on a slab in our DFT code, with a search for lower electronic states, 2 runs (100 to 147 atoms): 27 to 30 s each on 16 vCPUs (AMD EPYC).", "searches for saddles and their ends with a learned potential, and not DFT (147 atoms): 47 s on one shared H100.", "rev-vdW-DF2 force constants of an adsorbate by finite differences in our DFT code, 8 runs (147 atoms): 807 to 2,539 s each on 16 vCPUs (AMD EPYC, Intel Xeon)."]}